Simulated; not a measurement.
{"formula": "Sc4AuCBi", "space_group": "Cmcm", "property": "Bader charges", "method": {"name": "r²SCAN, with Bader's analysis of the density", "program": "our DFT code", "known_error": "In our tests on over 100 crystals, our DFT code's and VASP's mean charges of an element differed by 0.01 e in the median, and by about 0.3 e at most, in perchlorates, where our DFT code's match a calculation with all the electrons."}, "notes": ["A Bader charge is not an oxidation state: in a salt it's usually smaller, and in an alloy it also counts how the atoms share the space.", "Our own script averages the atoms' charges, and gives any maximum of the density on a bond between two like atoms of a non-metal or metalloid to those atoms.", "Electrons between the atoms, as in an electride, count as an atom's unless the density has a maximum there.", "The values leave out spin–orbit coupling."], "values": {"mean_charges_e": {"Sc": 1.58, "Au": -2.29, "C": -2.26, "Bi": -1.78}, "mean_basin_volumes_Å3": {"Sc": 11.8, "Au": 39.0, "C": 16.6, "Bi": 40.8}}, "structure": {"cell": {"a": 6.348, "b": 14.342, "c": 6.315}, "sites": [["Sc", "4c", 0, 0.08, 0.25], ["Sc", "4c", 0, 0.4021, 0.25], ["Sc", "8d", 0.25, 0.25, 0], ["Au", "4c", 0, 0.884, 0.25], ["C", "4c", 0, 0.2469, 0.25], ["Bi", "4c", 0, 0.6056, 0.25]], "relaxed_in": "r²SCAN", "starting_structure": "a calculated one from the Alexandria database"}, "ground_state": {"method": "r²SCAN", "program": "our DFT code", "energy_above_hull_meV_per_atom": 45, "magnetic_order": "none"}, "run_times": {"this_property": ["Our DFT code, r²SCAN single point with Bader charges (14 atoms, 320 k-points): 10 s on 16 vCPUs (AMD EPYC)."]}}